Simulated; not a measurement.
{"formula": "Ti4Zn5", "space_group": "I4/mmm", "property": "relaxed structure and formation energy", "method": {"name": "r²SCAN", "program": "dft", "known_error": "On alloys and other crystals with few anions or none in our tests, it missed measured formation enthalpies by 0.05 eV per atom and volumes by 1.5% on average. Its competing phases and elements may have used any of our builds. Put on one zero, their energies agreed within 0.13 meV per atom in nine of ten, but about one magnetic run in fifty ended in another state."}, "notes": ["A learned potential took the relaxation's first steps, and DFT finished it. No distortion of lower symmetry was looked for, except any that an order of spins or orbitals brings, so the crystal may be unstable against one.", "The hull is built from a list of measured and predicted phases of these elements, in the same method. Most of those were relaxed by a learned potential and then loosely by DFT, which in a few left the potential's cell as it was.", "In our tests the cohesive energies of 22 transition metals missed by 0.4 eV per atom on average, and a compound carries its elements' errors in proportion.", "The states at the Fermi level are averaged over about 0.1 eV.", "A label such as Zn1 counts that element's sites, in the structure's order.", "The formation energy is relative to ω-Ti (lower in r²SCAN than its usual form) and hcp Zn.", "Our list of phases has no other structure of this formula, so none was compared."], "caution": "Some of these results are doubtful; see the notes after them.", "structure": {"cell": {"a": 8.422, "c": 3.897}, "sites": [["Ti", "8i", 0.3277, 0, 0], ["Zn", "2a", 0, 0, 0], ["Zn", "8h", 0.3351, 0.3351, 0]], "relaxed_in": "r²SCAN", "before_relaxation": {"source": "a calculated one from the Alexandria database", "space_group": "I4/mmm", "cell": {"a": 8.579, "c": 3.836}, "sites": [["Ti", "8i", 0.3308, 0, 0], ["Zn", "2a", 0, 0, 0], ["Zn", "8h", 0.333, 0.333, 0]]}}, "values": {"formation_energy_eV_per_atom": -0.186, "energy_above_hull_meV_per_atom": 86, "cohesive_energy_eV_per_atom": 3.09, "band_gap_eV": 0.0, "states_at_fermi_level_per_eV_per_atom": 0.4, "unenhanced_sommerfeld_coefficient_mJ_per_K2_per_mol_of_atoms": 0.94, "density_g_per_cm3": 6.23, "volume_Å3_per_atom": 15.36, "magnetic_order": "antiferromagnetic", "kind_of_order_is_decided_in_this_method": true, "net_moment_μB_per_formula_unit": 0.0, "dimensions_of_bonding": 3, "is_polar": false, "nearest_neighbours_Å": {"Ti–Zn": 2.76}, "neighbours": {"Ti": "7 Zn (5 at 2.76 and 2 at 2.82 Å) and 5 Ti (4 at 2.83 and 1 at 2.90 Å) [cuboctahedron]", "Zn1": "4 Ti at 2.76 Å and 8 Zn at 2.77 Å [cuboctahedron]", "Zn2": "6 Ti (4 at 2.76 and 2 at 2.82 Å) and 6 Zn (2 at 2.77, 2 at 2.78 and 2 at 2.81 Å) [cuboctahedron]"}, "lowest_mixture_of_other_formulas": [{"formula": "TiZn", "space_group": "P4/mmm", "share_of_atoms": 0.667, "formation_energy_eV_per_atom": -0.263, "structure_is_by_analogy": true}, {"formula": "TiZn2", "space_group": "P6_3/mmc", "share_of_atoms": 0.333, "formation_energy_eV_per_atom": -0.29, "structure_is_from": "the Materials Project"}], "energy_above_that_mixture_meV_per_atom": 86}, "notes_on_the_results": {"notes": ["The relaxed crystal is itself among the listed phases, one from Alexandria.", "Only some starts reach its moments, and DFT often gives such a metal moments that the real one lacks, so this one's may not be real.", "In its magnetic order, a distortion strains the crystal by up to 0.4% and shifts atoms by up to 0.01 Å, which is averaged out in the structure that is given."]}, "run_times": {"relaxation_and_ground_state": ["The learned potential PET-MAD, first guess at the structure, which DFT may not use (9 atoms): 9 s on 4 vCPUs (Intel Xeon).", "r²SCAN single point, 11 runs (9 atoms): from 8 s (320 k-points, light settings) to 34 s (320 k-points, spin-polarised, light settings) on 4 vCPUs (AMD EPYC), summing to 3.0 min.", "r²SCAN single point, 10 runs (18 atoms, spin-polarised): from 8 s (160 k-points, light settings) to 43 s (324 k-points) on 16 vCPUs (AMD EPYC), summing to 2.8 min.", "r²SCAN relaxation, 2 runs (9 atoms, 320 k-points): 16 s (6 steps) and 17 s (5 steps) on 4 vCPUs (AMD EPYC).", "r²SCAN relaxation, 4 runs: from 11 s (9 atoms, 648 k-points, 5 steps) to 39 s (18 atoms, 324 k-points, spin-polarised, 6 steps) on 16 vCPUs (AMD EPYC), summing to 1.8 min.", "r²SCAN single point with band energies (18 atoms, 324 k-points, bands at 222 k-points, spin-polarised): 73 s on 16 vCPUs (AMD EPYC).", "Together these used 1.8 vCPU-hours."]}}